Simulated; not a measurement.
{"formula": "MnAsSe4", "space_group": "C2/m", "property": "Raman spectrum", "method": {"name": "harmonic modes at Γ, from force constants by displacements in r²SCAN+rVV10", "program": "The DFT code, with our own scripts for the modes and their symmetries", "known_error": "In our tests on 8 metals, half of 23 measured Raman lines were met within 2.1%, but three were 13 to 15% off."}, "notes": ["The lines' areas aren't calculated.", "Scattering by magnons is left out.", "The k-points can move a metal's low modes far: in our tests a denser mesh raised one by half in one metal, and made a large imaginary one real in another.", "The remaining notes are on the crystal's structure and ground state.", "Without a U, r²SCAN+rVV10 can turn an insulating sulfide or selenide with moments into a metal, as r²SCAN did GaV₄S₈ in our tests, though most such metals had no gap in HSE06 either.", "r²SCAN+rVV10 can give a metal moments that are too large, or that the real one lacks, and can choose the wrong order."], "caution": "Some of these results are doubtful; see the notes after them.", "structure": {"cell": {"a": 12.025, "b": 3.58, "c": 6.277, "beta": 99.12}, "sites": [["Mn", "2a", 0, 0, 0], ["As", "2d", 0, 0.5, 0.5], ["Se", "4i", 0.124, 0, 0.3515], ["Se", "4i", 0.3813, 0, 0.1194]], "relaxed_in": "r²SCAN+rVV10", "starting_structure": "a calculated one from the Alexandria database"}, "values": {"lines_allowed_by_symmetry": 6, "strongest_line_cm-1": null, "strongest_line_percent_of_area": null, "strongest_line_efficiency_1e-9_per_cm_per_sr": null, "total_efficiency_1e-9_per_cm_per_sr": null, "lines": [{"frequency_cm-1": 139, "symmetry": "Bg", "kinetic_energy_and_motion": "Se 100%"}, {"frequency_cm-1": 144, "symmetry": "Bg", "kinetic_energy_and_motion": "Se 100%"}, {"frequency_cm-1": 157, "symmetry": "Ag", "kinetic_energy_and_motion": "Se 100%"}, {"frequency_cm-1": 158, "symmetry": "Ag", "kinetic_energy_and_motion": "Se 100%"}, {"frequency_cm-1": 175, "symmetry": "Ag", "kinetic_energy_and_motion": "Se 100%"}, {"frequency_cm-1": 183, "symmetry": "Ag", "kinetic_energy_and_motion": "Se 100%"}], "optical_modes_by_where_symmetry_allows_them": {"Raman": "4Ag + 2Bg", "infrared": "3Au + 6Bu"}}, "ground_state": {"method": "r²SCAN+rVV10", "program": "dft", "energy_above_hull_meV_per_atom": 46, "magnetic_order": "ferromagnetic"}, "notes_on_the_results": {"notes": ["In r²SCAN+rVV10 the crystal has no gap, so any laser would be in resonance.", "A separate calculation of its harmonic spectrum, by frozen waves, found no imaginary mode at its own wavevectors."]}, "run_times": {"this_property": ["r²SCAN+rVV10 finite-difference Γ-point phonons with their ground state (6 atoms, 756 k-points, spin-polarised): 22 min on 16 vCPUs (Intel Xeon)."]}}